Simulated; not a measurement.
{"formula": "BeSiAsP", "space_group": "Cc", "property": "infrared spectrum", "method": {"name": "r²SCAN, from the harmonic vibrations at Γ and the Born charges", "program": "dft", "known_error": "In our tests of r²SCAN on 200 measured infrared and Raman lines of 41 crystals, half of the frequencies were within 1.6% and nine in ten within 7%, soft ones worst, but no intensity was compared with a measurement."}, "notes": ["By symmetry, the optical modes are 10A′ + 11A″, seen in both Raman and infrared spectra.", "The lines are at their harmonic, transverse frequencies. Stability away from Γ wasn't calculated. Only some are described one by one, mostly the strongest. Intensities are areas, averaged over directions and for a mole of the formula as it's written. A relative one has the largest as 100. Brackets give the direction of the field that is absorbed. Only the main shares of the kinetic energy are given. A line with no motion named may still stretch bonds.", "The remaining notes are on the crystal's structure and ground state.", "The gap in r²SCAN is typically 20 to 30% too narrow, by our tests."], "caution": "Some of these results are doubtful; see the notes after them.", "values": {"infrared_active_lines": 21, "strongest_line_cm-1": 541, "its_intensity_km_per_mol": 291, "total_intensity_km_per_mol": 1093, "highest_polar_longitudinal_frequency_cm-1": 596, "lines": [{"frequency_cm-1": 147, "symmetry": "A″ (∥ b)", "relative_intensity": 0, "raman_active": true, "kinetic_energy": "As 74%"}, {"frequency_cm-1": 397, "symmetry": "A′ (⊥ b)", "relative_intensity": 22, "raman_active": true, "kinetic_energy": "Si 75%, As 22%"}, {"frequency_cm-1": 441, "symmetry": "A′ (⊥ b)", "relative_intensity": 11, "raman_active": true, "kinetic_energy": "Si 68%, P 22%"}, {"frequency_cm-1": 474, "symmetry": "A′ (⊥ b)", "relative_intensity": 16, "raman_active": true, "kinetic_energy": "Si 45%, P 39%, Be 15%"}, {"frequency_cm-1": 508, "symmetry": "A′ (⊥ b)", "relative_intensity": 15, "raman_active": true, "kinetic_energy": "Be 89%", "motion": "stretches Be–As"}, {"frequency_cm-1": 515, "symmetry": "A″ (∥ b)", "relative_intensity": 15, "raman_active": true, "kinetic_energy": "Be 80%", "motion": "stretches Be–As and Be–P"}, {"frequency_cm-1": 541, "symmetry": "A′ (⊥ b)", "relative_intensity": 100, "raman_active": true, "kinetic_energy": "Be 74%", "motion": "stretches Be–As"}, {"frequency_cm-1": 547, "symmetry": "A″ (∥ b)", "relative_intensity": 67, "raman_active": true, "kinetic_energy": "Be 80%", "motion": "stretches Be–As and Be–P"}, {"frequency_cm-1": 579, "symmetry": "A′ (⊥ b)", "relative_intensity": 80, "raman_active": true, "kinetic_energy": "Be 76%, P 21%", "motion": "stretches Be–P"}, {"frequency_cm-1": 582, "symmetry": "A″ (∥ b)", "relative_intensity": 16, "raman_active": true, "kinetic_energy": "Be 87%", "motion": "stretches Be–P"}], "all_absorbing_lines_cm-1": [147, 147, 184, 203, 224, 225, 278, 278, 328, 397, 405, 441, 453, 461, 474, 508, 515, 541, 547, 579, 582], "their_relative_intensities": [0, 0, 1, 2, 0, 5, 1, 0, 1, 22, 4, 11, 10, 9, 16, 15, 15, 100, 67, 80, 16]}, "structure": {"cell": {"a": 7.389, "b": 7.39, "c": 6.372, "beta": 125.22}, "sites": [["Be", "4a", 0, 0.133, 0], ["Si", "4a", 0.0134, 0.3807, 0.4999], ["As", "4a", 0.124, 0.1164, 0.7501], ["P", "4a", 0.1392, 0.3685, 0.2499]], "relaxed_in": "r²SCAN", "starting_structure": "a calculated one from the Open Quantum Materials Database"}, "ground_state": {"method": "r²SCAN", "program": "dft", "energy_above_hull_meV_per_atom": 4, "magnetic_order": "none"}, "notes_on_the_results": {"notes": ["The second strongest line, at 579 cm⁻¹, is 80% as strong as the strongest, so a small error could make them change places.", "The Born charges, as means over directions and each element's atoms, are 1.09 for Be, 1.87 for Si, −1.31 for As and −1.65 for P."]}, "run_times": {"this_property": ["r²SCAN DFPT Γ-point phonons, permittivity and Born charges with their ground state (8 atoms, 147 k-points, 256-point k-mesh for the field's response in a reduced basis): 3.4 min on 16 vCPUs (AMD EPYC)."]}}